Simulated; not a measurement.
{"formula": "MgHg3Te4", "space_group": "P-43m", "property": "effective masses", "method": {"name": "r²SCAN+rVV10 without spin–orbit coupling or phonons, as the bare bands' conductivity masses, averaged over each edge's carriers at 300 K", "program": "The DFT code and BoltzTraP2 26.3.1", "known_error": "In our tests against HSE06 with spin–orbit coupling, r²SCAN's mean masses were 8% off for the electrons of 12 semiconductors and 13% off for the holes of nine, which were mostly too light."}, "notes": ["The distance to the next band is the least at one k-point, among the states within 0.1 eV of the edge.", "A density-of-states mass gives the effective density of states at 300 K, and can lie under the conductivity mass where a band isn't parabolic.", "Spin–orbit coupling on its heavy atoms can change the masses markedly.", "Spin–orbit coupling splits a degenerate valence top, and in our tests on nine cubic crystals made the holes' density-of-states mass 1.8 times lighter.", "The remaining notes are on the crystal's structure and ground state.", "The ground state's two gaps alone don't show whether spin–orbit coupling has inverted the bands.", "With spin–orbit coupling a gap in r²SCAN+rVV10 is usually too narrow, unless the bands are inverted, so it needn't be nearer the real one than the gap without."], "caution": "The crystal's structure or ground state is in some doubt; see the notes after the results.", "structure": {"cell": {"a": 6.504}, "sites": [["Mg", "1a", 0, 0, 0], ["Hg", "3c", 0, 0.5, 0.5], ["Te", "4e", 0.2473, 0.2473, 0.2473]], "relaxed_in": "r²SCAN+rVV10", "starting_structure": "a calculated one, made by putting other elements into a structure from the Materials Project or the Crystallography Open Database and relaxing it with the learned potential PET-OMat"}, "values": {"electron_mass_mₑ": 0.048, "electron_density_of_states_mass_mₑ": 0.042, "effective_density_of_conduction_states_at_300_K_per_cm3": 2.1e+17, "conduction_bottom_at": "Γ", "distance_to_the_next_conduction_band_eV": 1.53, "hole_mass_mₑ": 0.58, "hole_density_of_states_mass_mₑ": 1.7, "effective_density_of_valence_states_at_300_K_per_cm3": 5.6e+19, "valence_top_at": "Γ", "distance_to_the_next_valence_band_eV": 0.0}, "ground_state": {"method": "r²SCAN+rVV10", "program": "dft", "energy_above_hull_meV_per_atom": 13, "magnetic_order": "none"}, "notes_on_the_results": {"notes": ["Three bands meet at the valence top.", "The remaining notes are on the crystal's structure and ground state.", "In r²SCAN+rVV10, a gap as narrow as this crystal's is often half the real one, or less."]}, "run_times": {"this_property": ["r²SCAN+rVV10 single point with band energies (8 atoms, 5×5×5 k-mesh, bands at 19 k-points): 11 s on 4 vCPUs (AMD EPYC).", "r²SCAN+rVV10 single point with band energies, 5 runs (8 atoms, 5×5×5 k-mesh): from 14 s (bands at 163 k-points) to 32 s (bands at 320 k-points) on 16 vCPUs, summing to 98 s.", "BoltzTraP2, band interpolation and Boltzmann transport (8 atoms, 4 bands, 470 irreducible k-points): 8 s on 4 vCPUs (Intel Xeon).", "Together these used 27 vCPU-minutes."]}}